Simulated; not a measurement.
{"formula": "MgTe2O5", "space_group": "Pbcn", "property": "the electronic and static permittivities, Born charges and optical vibrations at Γ", "method": {"name": "the dielectric response, starting from the crystal as relaxed in PBE+D3", "program": "our DFT code", "run_in": "PBE+D3", "as_run": ["Our DFT code calculated the response to a field and the vibrations at Γ by perturbation theory in PBE+D3, for the relaxed crystal."], "by_quantity": ["birefringence: PBE+D3, of the electrons alone, at long wavelengths; in size", "refractive index: PBE+D3, of the electrons alone, at long wavelengths"], "in_general": "Perturbation theory gives the electronic permittivity and, except in most magnets, the Born charges. Where it can't take the ground state's functional, another stands in. Harmonic vibrations give the ions' part. Against measurements, r²SCAN's electronic permittivity was typically 5% off (HSE06's 2%), at worst 31% high or 66% low, and the top frequency 3%. Across 120 crystals, r²SCAN's static permittivity was typically 4% off below 20, and 21% above. Our DFT code gives the electrons' response and force constants. A repeat uses VASP. Our own scripts take slopes where runs give only forces or Berry phases, impose symmetry and sum rules, find the modes, and apply Gonze and Lee's formulas."}, "notes": ["Our DFT code calculated the response to a field and the vibrations at Γ by perturbation theory in PBE+D3, for the relaxed crystal."], "values": {"electronic_permittivity": 4.63, "static_permittivity": 16.0, "refractive_index": 2.152, "birefringence": 0.176, "lowest_optical_vibration_at_Γ_in_cm⁻¹": 43, "highest_vibration_at_Γ_without_the_longitudinal_shift_in_cm⁻¹": 794, "highest_vibration_at_Γ_with_the_longitudinal_shift_in_cm⁻¹": 794}, "structure": {"cell": {"a": 7.309, "b": 10.693, "c": 5.976}, "sites": [["Mg", "4c", 0, 0.0573, 0.25], ["Te", "8d", 0.1348, 0.3459, 0.0057], ["O", "4c", 0, 0.4413, 0.25], ["O", "8d", 0.1467, 0.0658, 0.5501], ["O", "8d", 0.1921, 0.2037, 0.1818]], "relaxed_in": "PBE+D3", "starting_structure": "a measured one from the Crystallography Open Database"}, "notes_on_the_results": {"notes": ["Electronic permittivity ε∞, with the ions held: 4.35 along a, 4.44 along b and 5.11 along c, with a mean of 4.63. Well below the gap and above the vibrations, the mean gives a refractive index of 2.152, and the birefringence is 0.176.", "Born charges in e, as means over directions: Mg +2.38 (principal values +1.99, +2.51 and +2.64), Te +4.08 (principal values +2.48, +3.75 and +6.00), O1 −2.68 (principal values −4.54, −2.40 and −1.11), O2 −1.77 (principal values −2.69, −1.61 and −0.99), O3 −2.16 (principal values −4.06, −1.33 and −1.09).", "Static permittivity, with the ions free and the cell held: 21.5 along a, 9.67 along b and 16.7 along c, with a mean of 16.0. Of the 11.3 that the ions add to the mean, 2.02 comes from the vibration at 59 cm⁻¹ (kinetic energy 86% Te and 12% O), 1.71 from that at 157 cm⁻¹ (55% O and 43% Te) and 1.62 from that at 99 cm⁻¹ (71% Te and 22% O). The polar vibrations' mean frequency, weighted by what each adds and taken over inverse squares, is 114 cm⁻¹.", "Optical vibrations at Γ, without the longitudinal shift, run from 43 to 794 cm⁻¹, and number 93. The lowest one's kinetic energy is 80% Te and 19% O, and the highest one's 92% O. With the field that a long polar wave brings, the polar vibrations reach 777 cm⁻¹ at most, so the highest frequency is still the 794 of one that isn't polar."]}, "run_times": {"this_calculation": ["Our DFT code, PBE+D3 DFPT Γ-point phonons, permittivity and Born charges with their ground state (32 atoms, 36 k-points, 192-point k-mesh for the field's response in a reduced basis): 7.9 min on 16 vCPUs (AMD EPYC)."]}}